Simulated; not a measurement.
{"formula": "LaRhPt2", "space_group": "R-3m", "property": "electric field gradients and quadrupole couplings", "method": {"name": "r²SCAN", "program": "dft", "known_error": "These runs use's own PAW data, which differ from the ground state's."}, "notes": ["The gradients are for atoms at rest. Vzz is the tensor's principal value of largest size. A coupling is the size of eQVzz/h, for the isotope's tabulated quadrupole moment Q (Stone, IAEA, INDC(NDS)-0833, 2021). A site's number counts its element's sites in the structure's order.", "Spin–orbit coupling is left out, which can move the gradients at and beside Pt. In our tests it moved some heavy elements' by next to nothing, and Bi's in Bi₂Se₃ by over half.", "We haven't compared a gradient at Pt with measurement, so the known error doesn't cover it."], "caution": "Some of these results are doubtful; see the notes after them.", "values": {"sites": {"La1": {"Vzz_1e21_V_per_m2": 14.5, "asymmetry": 0.0, "isotope": "139La", "quadrupole_coupling_size_MHz": 72.4, "highest_NQR_line_MHz": 15.5}, "La2": {"Vzz_1e21_V_per_m2": -0.17, "asymmetry": 0.0, "isotope": "139La", "quadrupole_coupling_size_MHz": 0.841, "highest_NQR_line_MHz": 0.18}, "Rh1": {"Vzz_1e21_V_per_m2": -8.37, "asymmetry": 0.0}, "Rh2": {"Vzz_1e21_V_per_m2": -0.17, "asymmetry": 0.0}, "Pt": {"Vzz_1e21_V_per_m2": -21.6, "asymmetry": 0.53, "Vzz_axis": "at 43° to its shortest bond (to Rh)"}}}, "structure": {"cell": {"a": 5.41, "c": 26.794}, "sites": [["La", "3a", 0, 0, 0], ["La", "6c", 0, 0, 0.1403], ["Rh", "3b", 0, 0, 0.5], ["Rh", "6c", 0, 0, 0.3323], ["Pt", "18h", 0.1658, 0.8342, 0.2511]], "relaxed_in": "r²SCAN", "starting_structure": "a calculated one from the Open Quantum Materials Database"}, "ground_state": {"method": "r²SCAN", "program": "dft", "energy_above_hull_meV_per_atom": 16, "magnetic_order": "none"}, "notes_on_the_results": {"notes": ["By Löwdin's projections in the DFT code, Pt's d orbitals hold 8.91 electrons, and dxy + dx²−y² − (dxz + dyz)/2 − dz² is +0.13, with z along the axis of Vzz. These counts move charge from anions to cations, so they compare only between sites with like neighbours, and to about 0.03 electron. A positive imbalance makes Vzz more positive, but uneven p orbitals, which aren't counted, often outweigh it.", "The gradient at Pt is what is left of large parts that cancel.", "At La1, La2, Rh1 and Rh2, a coarser mesh of k-points may change the gradient by up to a quarter, or by 0.04 × 10²¹ V/m² where it is small."]}, "run_times": {"this_property": ["r²SCAN single point with electric field gradients (12 atoms, 864 k-points): 98 s on 4 vCPUs (Intel Xeon).", "r²SCAN single point with electric field gradients on a coarser k-mesh as a check (12 atoms, 500 k-points): 37 s on 4 vCPUs (Intel Xeon).", "r²SCAN single point (12 atoms, 500 k-points): 42 s on 4 vCPUs (AMD EPYC).", "Together these used 12 vCPU-minutes."]}}